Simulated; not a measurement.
{"material": "PdGe on β-Ga₂O₃(100)", "family": "contacts to zinc oxide and gallium oxide", "design": {"semiconductor": "beta-Ga2O3", "face": "(100)", "contact": "PdGe"}, "name": "PdGe on β-Ga₂O₃(100)", "semiconductor": "beta-Ga2O3", "semiconductor_face": "(100)", "contact": "PdGe", "contact_structure": "MnP type", "contact_space_group": "Pnma", "spin": "none, so any magnetic order is left out", "terminating_element": null, "segregated_element": null, "method": "Periodic cells of alternating semiconductor and contact, each with two interfaces and its own orientation of the contact, which takes the strain. The learned potential PET-MAD chose each cell's endings and arrangement. The DFT code then relaxed all but the semiconductor's middle in r²SCAN (PAW, 480 eV). A barrier joins r²SCAN's Fermi level to the bulk's HSE06 band edges through the electrostatic potential in that middle. It and the interface energy are means of the cell's two interfaces. The interface energy is against the bulk semiconductor and the strained contact, whose strain energy is the learned potential's, at the chemical potentials given, which are in the middle of any range that is left free, and against the pure element for any added atoms. That with no reservoir has each cell at the potentials that favour it least, of those that the two crystals allow. A relaxation has settled once its forces are under 0.12 eV/Å and the next step promises under 0.03 eV, or once they are under 0.35 eV/Å and two steps have gained under 0.03 eV.", "check_against_measurements": {"summary": "This method failed its comparison with measurements on such contacts. Against published electron barriers of 28 contacts on ZnO and β-Ga₂O₃, it was 0.57 eV off (root mean square), and 0.28 eV too low on average. The difference between two contacts was 0.75 eV off, which is worse than the 0.25 eV of predicting none, as it makes barriers vary with the metal far more than measured ones do. Compounds and interface energies are unchecked. That comparison came before the search was made to favour stoichiometric faces, and a rerun of most of its cases was still worse than predicting none. The calculated gaps of ZnO and β-Ga₂O₃ are only 2.50 and 4.19 eV, against a measured 3.35 (as quoted in Allen's thesis, University of Canterbury, 2008) and 4.88 (as quoted by Mock et al., Physical Review B 96, 245205, 2017), so hole barriers are probably too low. So these values are this method's, and aren't known to be a real contact's.", "properties": {}}, "notes": ["with one cell, the barrier is that of the arrangement found, and another search could give a different one", "every interface is clean and at 0 K; the search lets the outer 3 to 4 Å of each crystal mix, which for a reactive metal can take up most or all of the contact, as that may be only 11 Å thick", "the search is short and can miss the lowest arrangement, and the barriers have no image lowering or band bending", "the k-mesh is shifted to leave out the zone's centre, so states at a band's very edge aren't sampled; a negative barrier means that the Fermi level lies in the band, and its size is rough", "in choosing the cells, any more or less O than a stoichiometric face has was priced at whichever end of the semiconductor's range of chemical potentials favours it least"], "caution": "Some of these results are doubtful; see the notes after them.", "electron_barrier_eV": 0.38, "hole_barrier_eV": 3.81, "hse06_band_gap_eV": 4.19, "interface_energy_J_per_m2": 1.66, "interface_energy_with_no_reservoir_J_per_m2": 1.95, "values_are": "means over the cells", "cells_without_a_result": 0, "barrier_standard_error_eV": 0.27, "barrier_standard_error_is": "from the 0.27 eV by which such a contact's cells usually scatter", "chemical_potentials_against_the_elements_eV": {"Ga": -2.61, "O": -1.74, "Pd": -0.42, "Ge": -0.42}, "cells": [{"contact_face": "(010)", "contact_strains_percent": [0.5, -3.3], "area_angstrom2": 35.3, "formula": "Ga32Ge17O48Pd20", "electron_barrier_eV": 0.38, "hole_barrier_eV": 3.81, "interface_energy_J_per_m2": 1.66, "rough_electron_barriers_at_the_semiconductors_upper_and_lower_faces_from_the_field_in_its_middle_eV": [0.53, 0.24], "k_mesh": [6, 4, 1], "largest_force_eV_per_angstrom": 0.034, "relaxation_settled": true, "thickest_mixed_layer_angstrom": 0.0, "contact_atoms": 37, "contact_atoms_over_3.6_angstrom_from_the_semiconductors": 30, "structure_from_the_learned_potential": {"lattice_angstrom": [[0.0, 5.808, 0.0], [-6.077, 0.0, 0.0], [-1.382, 0.908, 41.709]], "species": ["Ge", "Pd", "Pd", "Ge", "Pd", "Pd", "Ge", "O", "O", "O", "O", "Ga", "Ga", "Ga", "Ga", "O", "O", "O", "O", "Ga", "Ga", "Ga", "Ga", "O", "O", "O", "O", "O", "O", "O", "O", "Ga", "Ga", "Ga", "Ga", "O", "O", "O", "O", "Ga", "Ga", "Ga", "Ga", "O", "O", "O", "O", "O", "O", "O", "O", "Ga", "Ga", "Ga", "Ga", "O", "O", "O", "O", "Ga", "Ga", "Ga", "Ga", "O", "O", "O", "O", "O", "O", "O", "O", "Ga", "Ga", "Ga", "Ga", "O", "O", "O", "O", "Ga", "Ga", "Ga", "O", "O", "Ga", "O", "O", "Ge", "Pd", "Pd", "Ge", "Pd", "Pd", "Pd", "Pd", "Ge", "Ge", "Pd", "Pd", "Ge", "Ge", "Ge", "Ge", "Pd", "Pd", "Pd", "Pd", "Ge", "Ge", "Ge", "Ge", "Pd", "Pd", "Pd", "Pd", "Ge", "Ge"], "cartesian_positions_angstrom": [[-5.477, 2.525, -14.868], [-3.831, 0.676, -14.852], [-3.182, 3.646, -14.839], [-1.504, 5.583, -14.791], [-0.774, 3.629, -13.266], [-0.068, 0.838, -13.149], [-4.666, 4.684, -13.112], [-4.398, 4.322, -11.104], [-4.536, 1.697, -11.007], [-1.582, 1.581, -10.995], [-1.576, 4.169, -10.974], [-0.057, 2.836, -10.888], [-3.025, 2.893, -10.715], [-1.527, -0.022, -10.045], [-4.534, 0.087, -10.04], [-6.064, 0.033, -9.053], [-3.036, 0.048, -9.004], [-6.07, 2.917, -8.958], [-3.052, 2.91, -8.851], [-1.496, 2.929, -7.851], [-4.589, 2.935, -7.83], [0.001, 5.76, -7.042], [-3.037, 5.746, -7.038], [-1.507, 4.55, -7.023], [-4.567, 4.551, -6.999], [-1.505, 1.34, -6.913], [-4.57, 1.338, -6.907], [-3.036, 0.153, -5.077], [-0.002, 0.154, -5.068], [-3.038, 2.77, -4.931], [0.0, 2.77, -4.931], [-1.519, 1.561, -4.864], [-4.557, 1.561, -4.864], [-3.038, 4.38, -4.054], [0.0, 4.38, -4.054], [-1.519, 4.423, -3.02], [-4.557, 4.423, -3.02], [-1.519, 1.426, -2.931], [-4.557, 1.426, -2.931], [0.0, 1.469, -1.897], [-3.038, 1.469, -1.897], [-1.519, 4.288, -1.087], [-4.557, 4.288, -1.087], [0.0, 3.079, -1.02], [-3.038, 3.079, -1.02], [0.0, 5.69, -0.913], [-3.038, 5.69, -0.913], [-1.519, 4.504, 0.913], [-4.557, 4.504, 0.913], [-1.519, 1.308, 1.02], [-4.557, 1.308, 1.02], [0.0, 0.099, 1.087], [-3.038, 0.099, 1.087], [-1.519, 2.918, 1.897], [-4.557, 2.918, 1.897], [0.0, 2.961, 2.931], [-3.038, 2.961, 2.931], [0.0, 5.772, 3.02], [-3.038, 5.772, 3.02], [-4.557, 0.006, 4.054], [-1.519, 0.006, 4.054], [0.0, 2.826, 4.864], [-3.038, 2.826, 4.864], [-4.557, 1.616, 4.931], [-1.519, 1.616, 4.931], [-4.556, 4.236, 5.071], [-1.52, 4.237, 5.078], [-6.068, 3.044, 6.902], [-3.049, 3.044, 6.902], [-6.069, 5.644, 7.022], [-3.047, 5.637, 7.049], [-1.516, 4.443, 7.042], [-4.562, 4.432, 7.046], [-3.064, 1.463, 7.851], [-6.058, 1.456, 7.849], [-1.524, 1.507, 8.869], [-4.561, 1.495, 8.953], [-1.502, 4.298, 9.01], [-4.563, 4.306, 9.045], [-3.02, 4.413, 10.002], [-0.006, 4.28, 10.073], [-1.495, 1.414, 10.739], [-3.012, 0.214, 10.939], [-0.064, 0.107, 10.956], [-4.634, 1.338, 10.879], [-0.019, 2.685, 11.056], [-2.949, 2.845, 11.081], [-3.22, 2.986, 13.034], [-3.952, 0.71, 13.457], [-5.514, 3.364, 13.555], [-0.001, 5.7, 14.028], [-1.512, 1.764, 14.366], [-2.17, 4.626, 14.431], [-4.573, 4.552, 16.001], [-5.263, 1.564, 15.993], [-2.936, 0.66, 16.029], [-0.755, 3.48, 16.061], [-2.212, 4.635, 17.758], [-1.495, 1.721, 17.832], [-3.911, 2.793, 17.745], [-5.884, 5.695, 17.794], [-0.846, 3.543, 19.616], [-2.87, 0.631, 19.63], [-5.253, 1.688, 19.624], [-4.517, 4.58, 19.619], [-2.218, 4.636, 21.443], [-1.484, 1.731, 21.453], [-3.874, 2.784, 21.439], [-5.899, 5.679, 21.442], [-0.842, 3.552, 23.271], [-2.882, 0.616, 23.247], [-5.246, 1.687, 23.255], [-4.523, 4.576, 23.28], [-2.21, 4.652, 25.133], [-1.499, 1.723, 25.0], [-3.881, 2.785, 25.127], [-5.904, 5.691, 25.07]]}, "structure_relaxed_in_r2scan": {"lattice_angstrom": [[0.0, 5.808, 0.0], [-6.077, 0.0, 0.0], [-1.46, 0.882, 41.627]], "species": ["Ge", "Pd", "Pd", "Ge", "Pd", "Pd", "Ge", "O", "O", "O", "O", "Ga", "Ga", "Ga", "Ga", "O", "O", "O", "O", "Ga", "Ga", "Ga", "Ga", "O", "O", "O", "O", "O", "O", "O", "O", "Ga", "Ga", "Ga", "Ga", "O", "O", "O", "O", "Ga", "Ga", "Ga", "Ga", "O", "O", "O", "O", "O", "O", "O", "O", "Ga", "Ga", "Ga", "Ga", "O", "O", "O", "O", "Ga", "Ga", "Ga", "Ga", "O", "O", "O", "O", "O", "O", "O", "O", "Ga", "Ga", "Ga", "Ga", "O", "O", "O", "O", "Ga", "Ga", "Ga", "O", "O", "Ga", "O", "O", "Ge", "Pd", "Pd", "Ge", "Pd", "Pd", "Pd", "Pd", "Ge", "Ge", "Pd", "Pd", "Ge", "Ge", "Ge", "Ge", "Pd", "Pd", "Pd", "Pd", "Ge", "Ge", "Ge", "Ge", "Pd", "Pd", "Pd", "Pd", "Ge", "Ge"], "cartesian_positions_angstrom": [[-5.392, 2.534, -14.871], [-3.737, 0.719, -14.706], [-3.155, 3.717, -14.803], [-1.44, 5.618, -14.829], [-0.766, 3.62, -13.28], [-0.077, 0.884, -13.126], [-4.702, 4.707, -13.101], [-4.408, 4.313, -11.056], [-4.527, 1.695, -10.938], [-1.593, 1.59, -10.936], [-1.593, 4.175, -10.91], [-0.051, 2.859, -10.936], [-3.027, 2.892, -10.693], [-1.535, -0.015, -10.02], [-4.537, 0.08, -10.019], [-6.068, 0.029, -9.01], [-3.043, 0.049, -8.956], [-6.071, 2.917, -8.934], [-3.053, 2.914, -8.811], [-1.492, 2.932, -7.852], [-4.595, 2.935, -7.829], [-0.001, 5.754, -7.043], [-3.04, 5.736, -7.032], [-1.508, 4.54, -6.968], [-4.572, 4.54, -6.948], [-1.506, 1.34, -6.878], [-4.572, 1.336, -6.871], [-3.037, 0.161, -5.043], [-0.004, 0.164, -5.032], [-3.038, 2.77, -4.931], [0.0, 2.77, -4.931], [-1.519, 1.561, -4.864], [-4.557, 1.561, -4.864], [-3.038, 4.38, -4.054], [0.0, 4.38, -4.054], [-1.519, 4.423, -3.02], [-4.557, 4.423, -3.02], [-1.519, 1.426, -2.931], [-4.557, 1.426, -2.931], [0.0, 1.469, -1.897], [-3.038, 1.469, -1.897], [-1.519, 4.288, -1.087], [-4.557, 4.288, -1.087], [0.0, 3.079, -1.02], [-3.038, 3.079, -1.02], [0.0, 5.69, -0.913], [-3.038, 5.69, -0.913], [-1.519, 4.504, 0.913], [-4.557, 4.504, 0.913], [-1.519, 1.308, 1.02], [-4.557, 1.308, 1.02], [0.0, 0.099, 1.087], [-3.038, 0.099, 1.087], [-1.519, 2.918, 1.897], [-4.557, 2.918, 1.897], [0.0, 2.961, 2.931], [-3.038, 2.961, 2.931], [0.0, 5.772, 3.02], [-3.038, 5.772, 3.02], [-4.557, 0.006, 4.054], [-1.519, 0.006, 4.054], [0.0, 2.826, 4.864], [-3.038, 2.826, 4.864], [-4.557, 1.616, 4.931], [-1.519, 1.616, 4.931], [-4.553, 4.225, 5.03], [-1.517, 4.227, 5.041], [-6.059, 3.042, 6.865], [-3.048, 3.041, 6.866], [-6.057, 5.651, 6.967], [-3.042, 5.644, 6.986], [-1.508, 4.45, 7.037], [-4.552, 4.432, 7.049], [-3.073, 1.454, 7.854], [-6.042, 1.451, 7.849], [-1.519, 1.505, 8.82], [-4.559, 1.481, 8.941], [-1.489, 4.298, 8.957], [-4.542, 4.298, 9.009], [-2.997, 4.408, 9.986], [0.007, 4.258, 10.044], [-1.488, 1.413, 10.702], [-2.988, 0.23, 10.846], [-0.08, 0.082, 10.906], [-4.642, 1.286, 10.972], [-0.015, 2.657, 10.984], [-2.87, 2.882, 11.08], [-3.223, 3.01, 13.011], [-4.0, 0.778, 13.494], [-5.499, 3.448, 13.552], [-0.006, 5.737, 14.172], [-1.523, 1.831, 14.362], [-2.193, 4.686, 14.417], [-4.598, 4.628, 16.051], [-5.28, 1.647, 16.05], [-2.946, 0.693, 16.072], [-0.787, 3.524, 16.093], [-2.238, 4.66, 17.812], [-1.523, 1.767, 17.853], [-3.908, 2.825, 17.796], [-5.942, 5.733, 17.825], [-0.872, 3.555, 19.632], [-2.911, 0.659, 19.609], [-5.268, 1.71, 19.649], [-4.564, 4.599, 19.623], [-2.25, 4.677, 21.418], [-1.547, 1.766, 21.437], [-3.909, 2.844, 21.435], [-5.94, 5.706, 21.425], [-0.885, 3.57, 23.245], [-2.929, 0.611, 23.206], [-5.269, 1.704, 23.198], [-4.591, 4.59, 23.28], [-2.25, 4.667, 25.136], [-1.539, 1.76, 24.924], [-3.908, 2.786, 25.1], [-5.958, 5.76, 25.01]]}}], "notes_on_the_results": {"notes": ["at electron barriers under 0.31 eV the Fermi level is inside r²SCAN's own conduction band, whose electrons may hold the barrier up", "the search could add or remove atoms at the chemical potentials given, as if from a reservoir, and the interface energy includes what that gained; had the two crystals been their only source, with pure elements left over, the same cells would give 1.95 J/m², or less if those elements reacted in turn", "the valence edge is the highest level on the k-mesh, without spin–orbit coupling, so the gap and the hole barrier may be a little over this method's converged values"]}, "run_times": ["structure search with the learned potential PET-MAD (117 atoms): 553 s on 16 vCPUs (AMD EPYC).", "r²SCAN relaxation (117 atoms): 252 s on 16 vCPUs (Intel Xeon).", "r²SCAN single point (117 atoms): 673 s on 16 vCPUs (Intel Xeon)."]}